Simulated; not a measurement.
{"formula": "Ni2F5", "space_group": "C2/m", "property": "optical response and colour of a metal", "method": {"name": "r²SCAN+U (U = 2.4 eV on Ni)", "program": "dft", "known_error": "In our tests on 21 metals, its reflectance near 633 nm missed the measured one by 4 percentage points in the median, but by 19 to 28 in copper, TiN and AuAl₂, and in an earlier test by 38 in VN."}, "notes": ["The spectrum is that of independent particles, without local fields or spin–orbit coupling. The free electrons' damping isn't calculated, but taken as 0.1 eV. The transitions between bands are smeared by 0.1 eV, and their lifetimes, which would smooth peaks and dips, are left out.", "A reflectance is a flat surface's at normal incidence, and the colour is that of its mirror reflection in daylight. They and ε are means over polarisations. The film is free-standing and has that mean ε, and the sunlight is AM1.5G. The sphere is far smaller than the wavelength, and a value for a range is a mean over photon energy.", "These are the figures of the magnetic order that is given, and can change much with that order. The plasma energy and colour can be far off if the moments are false.", "The remaining notes are on the crystal's structure and ground state.", "r²SCAN+U can choose the wrong magnetic order, or give one to a crystal that really has none."], "caution": "Some of these results are doubtful; see the notes after them.", "structure": {"cell": {"a": 9.138, "b": 3.576, "c": 6.198, "beta": 128.13}, "sites": [["Ni", "2a", 0, 0, 0], ["Ni", "2d", 0, 0.5, 0.5], ["F", "2b", 0, 0.5, 0], ["F", "4i", 0.0449, 0, 0.3536], ["F", "4i", 0.2492, 0, 0.1755]], "relaxed_in": "r²SCAN+U (U = 2.4 eV on Ni)", "starting_structure": "a calculated one from the Open Quantum Materials Database"}, "values": {"unscreened_plasma_energy_of_free_electrons_eV": null, "polarisation_of_plasmon_and_onset": "none, as they are those of the mean ε", "lowest_plasmon_eV": null, "interband_onset_eV": 0.61, "reflectance_percent": {"450 nm": 6, "550 nm": 14, "633 nm": 25, "650 nm": 27}, "permittivity_at_633_nm": {"ε1": 0.91, "ε2": 2.6}, "interband_ε2": {"0.5 eV": 0.03, "0.75 eV": 7.3, "1 eV": 8.7, "1.25 eV": 6.1, "1.5 eV": 3.4, "2 eV": 2.6, "3 eV": 0.84, "5 eV": 0.94}, "colour_CIELAB": {"L*": 46, "a*": 12, "b*": 27, "C*": 29}, "sunlight_absorbed_by_an_opaque_piece_percent": 76, "daylight_through_a_10_nm_film_percent": 84, "width_of_hyperbolic_range_eV": 0.25, "absorption_of_a_small_sphere_in_water_um2_per_um3": {"400 to 700 nm": 15, "700 to 1350 nm": 17}, "mean_interband_ε2_from_800_to_2500_nm": 5.6}, "ground_state": {"method": "r²SCAN+U", "program": "dft", "energy_above_hull_meV_per_atom": 99, "magnetic_order": "ferromagnetic", "kind_of_order_is_decided_in_this_method": false}, "notes_on_the_results": {"notes": ["In this method it is a semimetal, whose few free carriers depend on how the Fermi level is smeared. Their plasma energy comes out about 1.3 eV (1.5 at 6° from c, 1.4 along b and 1.1 nearly perpendicular to the bc plane), which is too rough to count as a value, and the plasmon gets none either.", "Up to 8 eV, the mean ε₂ of the transitions between bands has local peaks of 9.4 at 0.9 eV, 0.78 at 4.2 eV, 1.4 at 5.7 eV and 2.0 at 7.7 eV. It first reaches 1 at 0.61 eV.", "At 633 nm, by axis, ε is −0.47 + 0.65i along b, 0.99 + 6.1i nearly perpendicular to the bc plane and 2.2 + 0.97i at 8° from c. Depending on the polarisation, the reflectance runs from 5 to 38%, a contrast of 33 points.", "Between 0.5 and 5 eV, a small sphere of it in water absorbs with its most prominent peak at 1.62 eV, where its cross-section for each volume is 37 μm² per μm³ and ε is −2.9 + 1.7i for the polarisation that absorbs most. The sphere's plasmon needs ε₁ near −3.5 and a small ε₂.", "From 0.40 eV to 0.65 eV the crystal is hyperbolic: ε₁ is negative for one polarisation and positive for another, and in both larger in size than ε₂. The loss matters least at 0.45 eV, where ε is −6.4 + 2.2i along c and 3.9 + 1.2i perpendicular to the bc plane. Its lower end is set by the positive ε₁, and just beyond it ε is 1.8 + 1.9i nearly perpendicular to the bc plane. Its upper end is set by the negative ε₁, and just beyond it ε is −0.77 + 0.82i along c.", "The remaining notes are on the crystal's structure and ground state.", "The crystal's relaxation began in space group P-1 with 7 atoms in the primitive cell, and ended within 0.03 Å of the higher symmetry of space group C2/m.", "The magnetic order is undecided, since the lowest states are too close to rank with confidence.", "The crystal comes out as a metal with its U, which suits insulators: a U favours moments, and an order of charges or orbitals that would open a gap can be missed."]}, "run_times": {"this_property": ["r²SCAN+U single point with independent-particle optics (7 atoms, 1,152 k-points, 75 bands, k·p interpolation between the k-points, spin-polarised): 99 s on 16 vCPUs (AMD EPYC)."]}}